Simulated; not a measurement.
{"film": "amorphous Hf₂Si₂O₅N₂", "guest": "Be", "charge": "+2", "method": "Plane-wave PAW DFT in our DFT code, at Γ, in fixed periodic cells with one added atom of the guest. Many starts were proposed by a learned potential, and r²SCAN found every structure here, with a cutoff of 330 eV, coarse grids and a held total spin. Energies are single points at those structures, with a free spin and the program's search for lower electronic states, in r²SCAN, r²SCAN+rVV10 and PBEsol at 570 eV, and in HSE06 and DD-PBE0 at 510 eV. (The cutoffs are smooth, and the program's warnings quote their upper ends, 10% higher.) Another method may prefer another site, spin or path than r²SCAN's. DD-PBE0 is PBE0 with 1/ε∞ of exact exchange, here 0.27. A full shell with a wide gap was tested for a magnetic state only in r²SCAN. There is no spin–orbit coupling, and no thermal or zero-point term. A cell's highest filled and lowest empty Kohn–Sham levels are given where they lie at the guest, shifted for its images, which can put them outside the gap.", "cells": "The film is modelled by 6 periodic cells, with no surface, which were chosen from 12 for a low energy, a wide gap and few dangling bonds. First the learned potential PET-MAD-S 1.6 quenched them from the melt at a median rate of about 70 K/ps, with springs to keep hot anions from pairing. r²SCAN, in an earlier build of our DFT code, then aged each by keeping whichever of over 100 local disturbances lowered it, and r²SCAN+rVV10 relaxed it to zero stress. This record uses 2 of them.", "check_against_measurements": "This film and charge haven't been checked. In the method's main check, which it missed, singly charged ions' barriers in SiO₂ and As₂Se₃ were about a quarter too low. Six looser comparisons were from 56% too low to 31% too high, and four disputed or doubtful measurements were missed by factors of 2 to 9.", "known_errors": "Cells' barriers scatter by a median 21% of their mean. A missed chain leaves a barrier too high, and a missed site too low. Searched twice as hard from another seed, 11 barriers under 2.8 eV moved by a mean of 7% (37% at worst). Higher ones are usually too high: 11 moved by a mean of 12% (39% at worst), mostly downwards. The RPA, at r²SCAN's structures, differed from 113 full shells' barriers by a mean of 4%, and VASP's r²SCAN from 14 barriers by 1%. In cells four times as large, 9 barriers at charge +1 moved by a mean of 1.4%, and 3 other saddles weren't found again. Real films have rarer and deeper traps, and other defects, than a few small cells do.", "film_alone": {"atoms_in_a_cell": {"Hf": 20, "N": 20, "O": 50, "Si": 20}, "density_g_per_cm3": 6.31, "r²SCAN_permittivity_at_Γ_as_a_median_of_three_cells": {"static": 11.9, "optical": 3.76}, "gap_at_Γ_eV": {"r²SCAN": 3.48, "r²SCAN+rVV10": 3.44, "PBEsol": 3.03, "HSE06": 4.38, "DD-PBE0": 5.3}}, "definitions": "A cell's barrier is the highest top on the lowest chain of hops found that takes the guest from its lowest site to a site at least 10 Å away, and counts from the lowest site. The search, in r²SCAN, pulled the guest from the low sites in many directions, ran elastic bands between some of them, converged the saddles that mattered, and relaxed to both sides of each. The other methods were run only at the first site and r²SCAN's one or two highest tops, so they can miss their own highest. It's that atom's own barrier, with no field and no other defect. The charge is the whole cell's, and the barrier has no correction for its images. The film's strain energy is that of its atoms as they stand, with the guest taken away, over the untouched film. Its lasting change compares the last site with the first, each emptied and relaxed. Two of the film's atoms count as bonded up to 0.33 Å over their covalent radii's sum, unless both are Si, Ge, B or P and they share two or more N, O or C neighbours. A bond is listed as broken or made only if their distance also changes by over 0.5 Å, and a metal's contacts with metals, Si or Ge aren't listed.", "this_charge's_mean_energy_over_the_stablest_at_mid-gap_eV": {"r²SCAN": 0.0, "HSE06": 0.0}, "mean_barrier_eV": {"r²SCAN": 2.62, "r²SCAN+rVV10": 2.62, "PBEsol": 2.43, "HSE06": 2.62, "DD-PBE0": 2.64}, "methods_spread_percent_of_r²SCAN's": 8, "methods_agree_on_the_cells'_order": true, "rates": {"about": "log₁₀ of the rate a second of such a move, from each method's mean barrier, with an assumed prefactor of 10¹³ a second, no field, and the film and the charge unchanged. An error of 0.2 eV is 1.5 powers of ten at 400 °C.", "100 °C": {"r²SCAN": -22.4, "r²SCAN+rVV10": -22.4, "PBEsol": -19.8, "HSE06": -22.4, "DD-PBE0": -22.7, "r²SCAN's_slowest_and_fastest_cells": [-26.2, -18.7]}, "400 °C": {"r²SCAN": -6.6, "r²SCAN+rVV10": -6.6, "PBEsol": -5.2, "HSE06": -6.6, "DD-PBE0": -6.8, "r²SCAN's_slowest_and_fastest_cells": [-8.7, -4.6]}}, "by_cell": {"cell 1": {"search": "4 paths that a learned potential proposed, 189 pulls (4 of them drawing together atoms of the film that had lost a bond) and 11 bands met 128 sites and 21 converged saddles, in 7,232 force calls, of which the last 3,629 gained little or nothing.", "barrier_eV": {"r²SCAN": 2.35, "r²SCAN+rVV10": 2.35, "PBEsol": 2.15, "HSE06": 2.35, "DD-PBE0": 2.37}, "r²SCAN": {"lowest_site": {"film's_bonds_changed": {"broken": {"Hf–N": 1, "Si–O": 1}, "made": {"Hf–O": 2, "Si–O": 1}}, "neighbours_Å": "O 1.55, N 1.65, N 1.78, O 1.83, Si 2.22", "guest's_Bader_charge_e": 1.74, "cell's_moment_μB": 0, "film's_strain_energy_eV": 2.85, "atoms_within_3.6_Å_of_the_guest_xyz": "O -1.46 0.31 0.40; N 1.46 0.06 0.76; N -0.27 -1.44 -1.01; O 0.35 1.15 -1.38; Si 0.21 -0.31 -2.19; Si 1.28 0.64 2.33; Hf -2.21 -1.60 0.76; O -0.26 0.57 2.95; O 1.93 -0.48 -2.32; O -0.85 -1.89 2.27; O -0.65 2.97 1.02; Hf 2.71 -1.57 0.82; Hf -2.25 1.72 1.61; Hf 0.23 3.23 -0.77; Si -0.52 -3.14 -1.15; Hf 3.04 1.16 -1.07; Si -1.36 -0.70 3.22"}, "highest_top": {"distance_from_the_lowest_site_Å": 5.8, "film's_bonds_changed_since_then": {"broken": {"Hf–N": 1, "Hf–O": 2, "Si–O": 1}, "made": {"Hf–N": 1, "Si–O": 1}}, "neighbours_Å": "O 1.60, O 1.62, N 1.72, O 1.72, Hf 2.42", "guest's_Bader_charge_e": 1.74, "cell's_moment_μB": 0, "film's_strain_energy_eV": 4.43, "atoms_within_3.6_Å_of_the_guest_xyz": "O -0.61 1.17 0.90; O -1.18 -1.01 -0.44; N 0.17 0.63 -1.59; O 1.19 -1.21 0.31; Hf 0.57 -1.68 -1.64; Hf -2.22 0.62 -1.38; Hf 0.78 2.68 0.42; O -0.73 -2.40 1.84; Si -1.89 2.28 1.12; Hf -2.50 -1.76 1.03; Hf 1.17 -1.89 2.34; O 1.71 1.74 2.13; Si 1.03 0.81 -3.11; O 2.60 2.28 -0.21; N -3.45 -0.08 0.34; O 1.94 -0.60 -2.91; O 0.66 -0.34 3.48; N -2.49 2.51 -0.45"}, "hops": [{"top_eV": 1.33, "neighbours_at_the_top_Å": "O 1.53, O 1.57, O 2.02, O 2.08", "next_site_eV": 0.87, "neighbours_there_Å": "O 1.53, O 1.56, O 1.59", "guest_moves_Å": 3.0, "film's_largest_move_Å": 1.2, "lesser_sites_passed": 4}, {"top_eV": 1.53, "neighbours_at_the_top_Å": "O 1.52, O 1.63, N 1.78, O 2.19", "next_site_eV": 0.47, "neighbours_there_Å": "O 1.54, N 1.58, O 1.62", "guest_moves_Å": 1.5, "film's_largest_move_Å": 1.8, "lesser_sites_passed": 1}, {"top_eV": 1.51, "neighbours_at_the_top_Å": "O 1.53, N 1.53", "next_site_eV": 0.3, "neighbours_there_Å": "O 1.57, N 1.58, O 1.65", "guest_moves_Å": 1.9, "film's_largest_move_Å": 1.2}, {"top_eV": 2.35, "neighbours_at_the_top_Å": "O 1.60, O 1.62, N 1.72, O 1.72, Hf 2.42", "next_site_eV": 1.6, "neighbours_there_Å": "O 1.59, O 1.61, O 1.65, O 1.66", "guest_moves_Å": 2.8, "film's_largest_move_Å": 1.9, "lesser_sites_passed": 2}, {"top_eV": 2.21, "neighbours_at_the_top_Å": "O 1.57, O 1.67, O 1.71, O 1.97, O 2.16, Hf 2.44", "next_site_eV": 1.12, "neighbours_there_Å": "O 1.60, O 1.62, O 1.69, O 1.76", "guest_moves_Å": 1.7, "film's_largest_move_Å": 0.7, "lesser_sites_passed": 1}, {"top_eV": 2.21, "neighbours_at_the_top_Å": "O 1.58, O 1.68, N 1.74, N 1.78", "next_site_eV": 0.54, "neighbours_there_Å": "O 1.59, N 1.70, O 1.71, N 1.81", "guest_moves_Å": 3.1, "film's_largest_move_Å": 1.8, "lesser_sites_passed": 2}], "film's_bonds_changed_at_the_end": {"broken": {"Hf–O": 6, "Hf–N": 1, "Si–N": 1, "Si–O": 2}, "made": {"Hf–O": 2, "Hf–N": 1, "Si–O": 3}}, "lasting_change_in_the_film_eV": 1.46}}, "cell 2": {"search": "4 paths that a learned potential proposed, 306 pulls and 7 bands met 136 sites and 39 converged saddles, in 12,024 force calls, of which the last 4,705 gained little or nothing.", "barrier_eV": {"r²SCAN": 2.9, "r²SCAN+rVV10": 2.89, "PBEsol": 2.71, "HSE06": 2.89, "DD-PBE0": 2.9}, "r²SCAN": {"lowest_site": {"film's_bonds_changed": {"broken": {"Hf–O": 2}, "made": {"Hf–O": 2}}, "neighbours_Å": "O 1.59, O 1.60, O 1.61, O 1.77", "guest's_Bader_charge_e": 1.76, "cell's_moment_μB": 0, "film's_strain_energy_eV": 3.06, "atoms_within_3.6_Å_of_the_guest_xyz": "O -1.50 -0.52 0.01; O 0.12 0.99 1.25; O 0.42 0.79 -1.34; O 1.20 -1.30 0.00; Hf 2.00 -0.66 -1.85; Hf -2.41 1.42 0.65; O -1.12 2.65 -0.29; Si 1.28 -2.27 1.33; Hf 1.67 2.44 -0.72; Hf -0.16 0.43 3.06; N 0.56 -1.51 2.69; Hf -2.15 -2.28 -0.55; O -2.25 0.24 2.49; O -2.76 1.08 -1.63; Hf -1.13 2.15 -2.42; N 3.04 1.07 -1.46"}, "highest_top": {"distance_from_the_lowest_site_Å": 4.7, "film's_bonds_changed_since_then": {"broken": {"Hf–O": 2}, "made": {"Hf–O": 1}}, "neighbours_Å": "O 1.57, O 1.61, O 1.62", "guest's_Bader_charge_e": 1.76, "cell's_moment_μB": 0, "film's_strain_energy_eV": 4.2, "atoms_within_3.6_Å_of_the_guest_xyz": "O 0.76 -1.36 0.19; O -1.45 0.69 0.16; O 0.76 1.07 -0.95; O -0.05 -0.38 2.28; Hf -0.52 2.70 -0.19; Si 1.07 0.78 2.43; O 0.50 2.16 1.67; O 2.36 0.40 1.45; Hf 0.45 -0.27 -2.78; O -0.33 -1.92 -2.10; Hf -0.27 -3.02 -0.42; O -1.12 1.05 -2.66; Si -2.85 0.57 1.06; Hf 2.80 -1.32 -0.16; O 2.33 -0.85 -1.93; Si -1.28 -1.46 2.49; O -1.34 -2.71 1.41; O -2.60 -0.56 2.19"}, "hops": [{"top_eV": 2.68, "neighbours_at_the_top_Å": "O 1.59, O 1.64, O 1.81, O 2.06", "next_site_eV": 1.94, "neighbours_there_Å": "O 1.50, O 1.51, O 1.55", "guest_moves_Å": 2.8, "film's_largest_move_Å": 0.5, "lesser_sites_passed": 1}, {"top_eV": 2.83, "neighbours_at_the_top_Å": "O 1.51, O 1.55, N 1.74", "next_site_eV": 1.33, "neighbours_there_Å": "O 1.56, O 1.58, O 1.69, O 1.86", "guest_moves_Å": 4.8, "film's_largest_move_Å": 3.0, "lesser_sites_passed": 3}, {"top_eV": 2.9, "neighbours_at_the_top_Å": "O 1.57, O 1.61, O 1.62", "next_site_eV": 1.08, "neighbours_there_Å": "O 1.57, O 1.62, O 1.62, O 1.69", "guest_moves_Å": 1.1, "film's_largest_move_Å": 3.0, "lesser_sites_passed": 1}, {"top_eV": 2.78, "neighbours_at_the_top_Å": "O 1.46, O 1.49", "next_site_eV": 2.22, "neighbours_there_Å": "O 1.49, O 1.56, O 1.64", "guest_moves_Å": 1.4, "film's_largest_move_Å": 1.2, "lesser_sites_passed": 1}, {"top_eV": 2.63, "neighbours_at_the_top_Å": "O 1.55, O 1.62, O 1.64", "next_site_eV": 2.27, "neighbours_there_Å": "O 1.54, O 1.64, N 1.76, O 1.81", "guest_moves_Å": 2.6, "film's_largest_move_Å": 1.1, "lesser_sites_passed": 4}, {"top_eV": 2.75, "neighbours_at_the_top_Å": "O 1.59, N 1.69, O 1.87, O 1.94", "next_site_eV": 2.39, "neighbours_there_Å": "O 1.53, O 1.55, N 1.68", "guest_moves_Å": 3.6, "film's_largest_move_Å": 1.0, "lesser_sites_passed": 3}], "film's_bonds_changed_at_the_end": {"broken": {"Hf–O": 2}, "made": {"Hf–O": 2}}, "lasting_change_in_the_film_eV": -0.19}}}, "doubts": ["Some of these results are doubtful; see the notes after them."], "notes_on_the_results": {"doubts": ["In cell 1 the guest leaves the film damaged, so a lower way probably exists, which may be a collective one."]}, "run_times": ["further relaxations at one charge, in r²SCAN at the searches' cutoff, in our DFT code, 2 runs (111 atoms): 97 to 111 s each on one H100.", "a stretch of the search for hops, in r²SCAN at the searches' cutoff, in our DFT code, 4 runs (111 atoms): 411 to 1,055 s each on one H100.", "searches for saddles and their ends with a learned potential, and not DFT, 4 runs (111 atoms): 369 to 469 s each on one shared H100.", "saddles from proposed paths, in r²SCAN at the searches' cutoff, in our DFT code, 2 runs (111 atoms): 85 to 94 s each on one H100.", "bands that could complete a lower chain, in r²SCAN at the searches' cutoff, in our DFT code (111 atoms): 24 s on one H100.", "single points in r²SCAN, with the search for lower states, in our DFT code, 8 runs (110 to 111 atoms): 182 to 769 s each on 8 vCPUs (AMD EPYC 9755).", "single points in r²SCAN, then r²SCAN+rVV10, then PBEsol, with the search for lower states, in our DFT code, 6 runs (111 atoms): 161 to 261 s each on 8 vCPUs (AMD EPYC 9755).", "single points in HSE06, then DD-PBE0, with the search for lower states, in our DFT code, 6 runs (111 atoms): 18 to 21 s each on one H100.", "relaxations of the film with the guest taken out, in r²SCAN at the searches' cutoff, in our DFT code, 2 runs (110 atoms): 332 to 345 s each on 4 vCPUs (AMD EPYC 9755)."]}